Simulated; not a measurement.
{"formula": "Pd2Au3In2", "space_group": "C2/m", "property": "electric field gradients and quadrupole couplings", "method": {"name": "r²SCAN", "program": "our DFT code", "known_error": "These runs use's own PAW data, which differ from the ground state's."}, "notes": ["The gradients are for atoms at rest. Vzz is the tensor's principal value of largest size. A coupling is the size of eQVzz/h, for the isotope's tabulated quadrupole moment Q (Stone, IAEA, INDC(NDS)-0833, 2021). A site's number counts its element's sites in the structure's order.", "Spin–orbit coupling is left out, which can move the gradients at and beside Au and In. In our tests it moved some heavy elements' by next to nothing, and Bi's in Bi₂Se₃ by over half."], "caution": "Some of these results are doubtful; see the notes after them.", "values": {"sites": {"Pd": {"Vzz_1e21_V_per_m2": 3.34, "asymmetry": 0.15, "isotope": "105Pd", "quadrupole_coupling_size_MHz": 53.3, "highest_NQR_line_MHz": 15.9}, "Au1": {"Vzz_1e21_V_per_m2": 17.5, "asymmetry": 0.34, "Vzz_axis": "at 48° to its shortest bond (to In)", "isotope": "197Au", "quadrupole_coupling_size_MHz": 231, "highest_NQR_line_MHz": 118}, "Au2": {"Vzz_1e21_V_per_m2": -6.82, "asymmetry": 0.29, "Vzz_axis": "along its bonds to Au and Pd", "isotope": "197Au", "quadrupole_coupling_size_MHz": 90.2, "highest_NQR_line_MHz": 45.7}, "In": {"Vzz_1e21_V_per_m2": -3.99, "asymmetry": 0.84, "isotope": "115In", "quadrupole_coupling_size_MHz": 74.5, "highest_NQR_line_MHz": 11.7}}}, "structure": {"cell": {"a": 9.021, "b": 4.144, "c": 6.71, "beta": 100.28}, "sites": [["Pd", "4i", 0.4161, 0, 0.2596], ["Au", "2a", 0, 0, 0], ["Au", "4i", 0.1355, 0, 0.4339], ["In", "4i", 0.2915, 0, 0.8335]], "relaxed_in": "r²SCAN", "starting_structure": "a calculated one from the Alexandria database"}, "ground_state": {"method": "r²SCAN", "program": "our DFT code", "energy_above_hull_meV_per_atom": 38, "magnetic_order": "none"}, "notes_on_the_results": {"notes": ["By Löwdin's projections in our DFT code, Au1's d orbitals hold 9.68 electrons, and dxy + dx²−y² − (dxz + dyz)/2 − dz² is +0.02, with z along the axis of Vzz; Au2's d orbitals hold 9.71 electrons, and dxy + dx²−y² − (dxz + dyz)/2 − dz² is −0.01, with z along the axis of Vzz. These counts move charge from anions to cations, so they compare only between sites with like neighbours, and to about 0.03 electron. A positive imbalance makes Vzz more positive, but uneven p orbitals, which aren't counted, often outweigh it.", "The gradient at Pd is what is left of large parts that cancel. In our repeats of gradients over 0.3 × 10²¹ V/m² that passed our other checks, our DFT code's and VASP's sizes differed by over a quarter at 3 of 36 sites of Pd.", "The gradient at Au1 and Au2 is less sure than the known error says. Those of linear gold(I) were 11 to 38% too small, and those of square-planar gold(III) up to 1.9 mm/s off, most of all where the measured one is near zero.", "At Pd and In, a coarser mesh of k-points may change the gradient by up to a quarter, or by 0.04 × 10²¹ V/m² where it is small.", "Where the asymmetry is near 1, Vzz's sign and axis say little.", "The remaining notes are on the crystal's structure and ground state.", "Another structure of this formula, one from Alexandria in space group C2/m too but with its atoms arranged differently, lies 21 meV per atom below the crystal."]}, "run_times": {"this_property": ["Our DFT code, r²SCAN single point with electric field gradients (7 atoms, 3,240 k-points): 84 s on 16 vCPUs (Intel Xeon).", "Our DFT code, r²SCAN single point with electric field gradients on a coarser k-mesh as a check (7 atoms, 1,600 k-points): 62 s on 4 vCPUs (Intel Xeon).", "Our DFT code, r²SCAN single point (7 atoms, 784 k-points): 27 s on 16 vCPUs (Intel Xeon).", "Together these used 34 vCPU-minutes."]}}